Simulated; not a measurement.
{"formula": "Fe4CoIr5", "space_group": "Pmmm", "property": "relaxed structure and formation energy", "method": {"name": "r²SCAN", "program": "dft", "known_error": "On magnetic metals in our tests, it missed measured formation enthalpies by 0.08 eV per atom and volumes by 2% on average. Its competing phases and elements may have used any of our builds. Put on one zero, their energies agreed within 0.13 meV per atom in nine of ten, but about one magnetic run in fifty ended in another state."}, "notes": ["A learned potential took the relaxation's first steps, and DFT finished it. No distortion of lower symmetry was looked for, except any that an order of spins or orbitals brings, so the crystal may be unstable against one.", "The values with spin–orbit coupling rest on a further run, with no atom moved and the spins started along c. All the others leave it out.", "The hull is built from a list of measured and predicted phases of these elements, in the same method. Most of those were relaxed by a learned potential and then loosely by DFT, which in a few left the potential's cell as it was.", "In our tests the cohesive energies of 22 transition metals missed by 0.4 eV per atom on average, and a compound carries its elements' errors in proportion.", "The states at the Fermi level are averaged over about 0.1 eV.", "A label such as Fe1 counts that element's sites, in the structure's order.", "The formation energy is relative to ferromagnetic bcc Fe, ferromagnetic fcc Co (lower in r²SCAN than its usual form) and fcc Ir.", "Our list of phases has no other structure of this formula, so none was compared.", "r²SCAN puts the magnetic metals Cr, Fe and Co too low in energy beside many of their compounds, so one that has been made can seem unstable, most of all where that element is among its competing phases. In our tests, the formation energies of CoSb, Co₂P, Zr₂Co, HfCo₂, FeGe, FeSi and Cr₃Si lay about 0.1 to 0.2 eV per atom above measured ones, but those of Pt's alloys with Cr or Fe (CrPt₃, FePt, FePt₃ and Fe₃Pt) lay about as far below.", "r²SCAN can give a metal moments that are too large, or that the real one lacks, and can choose the wrong order."], "values": {"formation_energy_eV_per_atom": -0.141, "energy_above_hull_meV_per_atom": 28, "cohesive_energy_eV_per_atom": 6.04, "band_gap_eV": 0.0, "states_at_fermi_level_per_eV_per_atom": 0.48, "unenhanced_sommerfeld_coefficient_mJ_per_K2_per_mol_of_atoms": 1.14, "density_g_per_cm3": 15.59, "volume_Å3_per_atom": 13.24, "magnetic_order": "antiferromagnetic", "kind_of_order_is_decided_in_this_method": true, "net_moment_μB_per_formula_unit": 0.0, "formation_energy_with_spin_orbit_eV_per_atom": -0.137, "band_gap_with_spin_orbit_eV": 0.0, "states_at_fermi_level_with_spin_orbit_per_eV_per_atom": 0.48, "dimensions_of_bonding": 3, "is_polar": false, "nearest_neighbours_Å": {"Fe–Ir": 2.58, "Co–Ir": 2.59}, "neighbours": {"Fe1": "8 Ir (4 at 2.58 and 4 at 2.64 Å), 1 Co at 2.70 Å and 3 Fe (2 at 2.79 and 1 at 2.83 Å) [cuboctahedron]", "Fe2": "8 Ir (4 at 2.60 and 4 at 2.62 Å) and 4 Fe (2 at 2.79 and 2 at 2.83 Å) [cuboctahedron]", "Co": "8 Ir at 2.59 Å, 2 Fe at 2.70 Å and 2 Co at 2.79 Å [cuboctahedron]", "Ir1": "8 Fe at 2.62 Å and 4 Ir (2 at 2.79 and 2 at 2.80 Å) [cuboctahedron]", "Ir2": "4 Fe at 2.58 Å, 4 Co at 2.59 Å and 4 Ir (1 at 2.73, 1 at 2.78 and 2 at 2.79 Å) [cuboctahedron]", "Ir3": "8 Fe (4 at 2.60 and 4 at 2.64 Å) and 4 Ir (1 at 2.78, 2 at 2.79 and 1 at 2.80 Å) [cuboctahedron]"}, "lowest_mixture_of_other_formulas": [{"formula": "FeIr", "space_group": "Pm-3m", "share_of_atoms": 0.533, "formation_energy_eV_per_atom": -0.2, "structure_is_by_analogy": true}, {"formula": "FeIr7", "space_group": "Fm-3m", "share_of_atoms": 0.267, "formation_energy_eV_per_atom": -0.071, "structure_is_from": "Alexandria"}, {"formula": "FeCo", "space_group": "Pm-3m", "share_of_atoms": 0.2, "formation_energy_eV_per_atom": -0.219, "structure_is_from": "the Materials Project"}], "energy_above_that_mixture_meV_per_atom": 28}, "structure": {"cell": {"a": 2.786, "b": 3.421, "c": 13.89}, "sites": [["Fe", "2q", 0, 0, 0.1944], ["Fe", "2q", 0, 0, 0.3982], ["Co", "1a", 0, 0, 0], ["Ir", "1h", 0.5, 0.5, 0.5], ["Ir", "2t", 0.5, 0.5, 0.0983], ["Ir", "2t", 0.5, 0.5, 0.2985]], "relaxed_in": "r²SCAN", "before_relaxation": {"source": "a calculated one from the Alexandria database", "space_group": "P4/mmm", "cell": {"a": 2.673, "c": 18.161}, "sites": [["Fe", "2g", 0, 0, 0.1985], ["Fe", "2g", 0, 0, 0.3996], ["Co", "1a", 0, 0, 0], ["Ir", "1d", 0.5, 0.5, 0.5], ["Ir", "2h", 0.5, 0.5, 0.098], ["Ir", "2h", 0.5, 0.5, 0.2993]]}}, "notes_on_the_results": {"notes": ["The crystal's relaxation began in space group P4/mmm with 10 atoms in the primitive cell, and didn't keep that symmetry."]}, "run_times": {"relaxation_and_ground_state": ["The learned potential PET-OMat, first guess at the structure, which DFT may not use (10 atoms): 10 s on 4 vCPUs (AMD EPYC).", "r²SCAN single point, 28 runs: from 12 s (10 atoms, 324 k-points, light settings) to 98 s (10 atoms, 676 k-points, spin-polarised) on 4 vCPUs (Intel Xeon), summing to 21 min.", "r²SCAN single point, 26 runs (spin-polarised): from 10 s (20 atoms, 196 k-points, light settings) to 4.1 min (40 atoms, 128 k-points, light settings) on 16 vCPUs, summing to 17 min.", "r²SCAN relaxation, 8 runs (spin-polarised): from 20 s (10 atoms, 288 k-points, 4 steps) to 62 s (20 atoms, 140 k-points, 9 steps) on 16 vCPUs, summing to 5.3 min.", "r²SCAN single point, 2 runs (10 atoms, 324 k-points, spin-polarised, light settings): 3.6 to 4.3 min each on 4 vCPUs (Intel Xeon).", "r²SCAN single point, 4 runs (20 atoms, spin-polarised, light settings): from 16 s (196 k-points) to 88 s (200 k-points) on 16 vCPUs, summing to 2.8 min.", "r²SCAN single point with band energies (20 atoms, 360 k-points, bands at 156 k-points, spin-polarised): 2.3 min on 16 vCPUs (Intel Xeon).", "r²SCAN single point with density of states (20 atoms, 108 k-points, 864-point k-mesh for the density of states, spin-polarised): 57 s on 16 vCPUs (Intel Xeon).", "r²SCAN+SOC single point with density of states (20 atoms, 108 k-points, 864-point k-mesh for the density of states): 2.1 min on 16 vCPUs (AMD EPYC).", "Together these used 10 vCPU-hours."]}}